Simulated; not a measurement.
{"material": "amorphous SiO₂/largely crystalline HfO₂ with an oxide layer of 75% Rb and 25% Ta", "family": "dipole layers between amorphous silica and largely crystalline hafnia", "design": {"dopant": "Ta", "codopant": "Rb", "share": 75}, "added_cations_1e14_per_cm2": {"Rb": 5.44, "Ta": 1.81}, "method": "Learned potentials made this structure. NEP89 quenched the two films, and PET-MAD relaxed them, and then, with every mass set to 25 u, melted the middle of the stack at 5000 K, held it at 3200 K for 4.5 ps, cooled it to 1400 K in 9 ps and then to 100 K, and relaxed it. r²SCAN at 500 eV (PAW, Γ point, dipole correction) then relaxed it for up to 12 steps, towards 0.12 eV/Å. Atoms tagged 0 stayed where the potentials put them, and those tagged 2 moved as one body. The undoped stacks' and crystalline oxides' values were calculated beforehand in the DFT code, with the same PAW files. A threshold shift is the vacuum step of a blank, which is the same stack with a layer of HfO₂, less this stack's.", "check_against_measurements": "This method missed its check: for six elements, differences between mean shifts were 0.32 V off, where 0.25 was allowed and predicting no change gives 0.44. That supports a large change's direction, and not its size. The other quantities are unchecked. No measured shift was compared for Rb.", "limits": "There is no silicon channel, gate metal or fixed charge, and the layer was put at the interface by hand. The potentials have no explicit long-range electrostatics. PET-MAD's energies favour large dipoles more than r²SCAN's do, so it probably exaggerates differences between layers. The slab's free faces can set its gap. The melt's height is fixed by an assumed volume for each oxide, which the added thickness mostly repeats.", "note": "This is one small glass. Its step scatters from glass to glass by 0.6 to 1.2 V, depending on the layer, so only the mean of many is a prediction. A state's shares are as the DFT code divides it among the atoms, and another division would give other shares.", "zero_of_the_shifts": "The blank only adds HfO₂ to HfO₂, which should shift nothing, yet its vacuum step lies 0.26 ± 0.05 V from that of the stack with no layer, for an unknown cause. So the zero of these shifts is unsure by about that much, and those from the blank were mostly more negative than the measured ones.", "threshold_shift_of_all_cells_V": {"mean": -1.514, "standard_error": 0.102, "cells": 122, "mean_from_the_stack_with_no_layer": -1.242}, "r2SCAN": {"vacuum_step_hafnia_less_silica_eV": 0.147, "slab_gap_eV": 4.079, "highest_filled_state_shares": {"Si": 0.0, "O": 0.95, "Hf": 0.04, "Rb": 0.01, "Ta": 0.0}, "lowest_empty_state_shares": {"Si": 0.22, "O": 0.71, "Hf": 0.01, "Rb": 0.06, "Ta": 0.0}, "threshold_shift_V": -2.289, "largest_force_left_eV_per_angstrom": 0.093, "dopants": {"Rb": {"effective_coordination_number": 5.37, "oxygen_bond_angstrom": 2.865, "share_of_its_oxygens_on_Si": 0.55, "share_of_its_oxygens_on_Hf": 0.52}, "Ta": {"effective_coordination_number": 5.41, "oxygen_bond_angstrom": 1.983, "share_of_its_oxygens_on_Si": 0.17, "share_of_its_oxygens_on_Hf": 0.75}}, "Si_O_Si_bridges": 44, "oxygens_on_one_Si": 8, "O_O_bonds": 0}, "structure_from_the_learned_potentials": {"cell_angstrom": [10.5, 10.5, 30.0], "elements": "Si Si O O O Si O Si Si O O Si O O Si O O O O O O Si O O Si Si Si Si O O O Si O O O O Si O Si O O O O O Si O O O Si O O Si O Si O O Si O O O Si O Si O O O O O Si O Si O Hf O Hf O O O O O O O O O Hf Hf Hf Hf O O O O O O O Hf Hf Hf O O O O O Hf Hf O O O O Hf O Hf O O O Hf O Hf Hf O Hf O O Hf O O O O Hf Hf Hf O Hf O O O O O Hf O Hf O O O O Rb Ta Rb O O O Ta O Rb Rb Rb Rb O O O", "tags": "1101001110111000010010110100001001100010000000110111110001011111001110111111111111212121212221121122212222212222121221221212122121211121211112221111111111111111", "positions_angstrom": [[1.704, 7.308, 14.689], [5.77, 7.56, 9.792], [6.332, 1.3, 5.495], [5.855, 3.472, 14.097], [5.314, 8.679, 8.702], [4.929, 1.329, 6.348], [3.13, 0.255, 12.561], [7.86, 3.514, 10.799], [1.87, 10.037, 13.342], [9.841, 3.925, 7.222], [6.556, 4.103, 11.581], [8.735, 1.069, 11.946], [1.31, 3.399, 11.85], [1.359, 10.039, 5.741], [8.41, 9.022, 7.689], [3.289, 8.158, 5.922], [5.456, 6.79, 6.718], [3.976, 4.022, 12.299], [3.045, 9.826, 7.934], [9.927, 9.384, 7.26], [4.507, 6.677, 10.316], [8.284, 3.799, 7.683], [5.218, 1.722, 12.113], [1.126, 0.632, 14.234], [10.483, 0.13, 6.386], [10.266, 8.344, 12.862], [7.74, 1.018, 6.269], [6.879, 6.454, 7.412], [4.402, 2.863, 6.428], [0.426, 1.409, 7.257], [10.194, 1.371, 11.234], [3.821, 6.833, 6.701], [3.861, 0.31, 5.658], [7.71, 1.927, 10.996], [0.848, 7.208, 16.07], [8.003, 7.577, 7.084], [0.567, 2.962, 7.648], [3.082, 6.84, 8.179], [0.111, 2.895, 10.854], [7.867, 2.301, 7.256], [8.279, 9.181, 9.281], [9.19, 0.723, 5.515], [6.716, 6.516, 9.032], [3.444, 5.372, 6.074], [4.472, 10.071, 8.708], [1.948, 3.514, 7.074], [0.057, 7.723, 18.484], [4.324, 10.44, 10.268], [2.856, 9.693, 6.304], [0.616, 7.034, 13.471], [9.366, 3.861, 11.376], [3.495, 5.804, 9.362], [6.646, 8.107, 11.046], [10.132, 6.934, 17.117], [8.104, 3.951, 9.275], [0.556, 2.949, 9.266], [3.469, 4.04, 7.024], [0.948, 9.3, 12.216], [7.447, 10.14, 7.051], [9.54, 9.167, 14.012], [5.468, 3.282, 12.606], [3.181, 2.257, 10.594], [2.781, 3.707, 11.249], [2.955, 6.323, 14.93], [3.98, 4.497, 8.529], [5.157, 0.792, 7.882], [2.501, 5.084, 10.409], [8.123, 10.095, 11.714], [3.936, 1.035, 11.389], [7.414, 4.981, 6.988], [8.165, 8.763, 10.852], [9.293, 7.846, 11.586], [7.624, 6.926, 20.358], [4.273, 7.11, 18.256], [7.58, 1.655, 20.273], [5.774, 6.484, 15.735], [9.355, 2.792, 20.821], [0.034, 10.295, 16.824], [7.042, 5.907, 18.608], [2.328, 7.671, 20.716], [2.136, 0.249, 20.316], [0.597, 2.705, 18.763], [2.33, 9.719, 24.497], [6.012, 9.027, 17.1], [2.328, 3.035, 22.971], [4.071, 5.827, 16.718], [5.828, 8.284, 22.977], [8.891, 9.9, 17.887], [4.079, 6.88, 22.491], [4.172, 2.627, 18.917], [9.33, 9.715, 24.502], [7.578, 9.402, 22.684], [2.328, 1.659, 24.444], [9.331, 8.062, 20.944], [5.937, 2.939, 20.802], [4.081, 0.37, 24.068], [0.584, 1.406, 20.381], [9.611, 4.151, 19.031], [2.329, 6.909, 24.446], [0.579, 9.402, 22.681], [0.582, 6.882, 22.49], [9.477, 0.393, 19.649], [0.578, 4.152, 22.678], [5.829, 3.036, 22.971], [7.58, 0.368, 24.07], [2.326, 4.467, 24.498], [7.577, 6.882, 22.49], [2.31, 2.757, 20.849], [4.078, 1.631, 22.487], [7.579, 5.619, 24.07], [0.581, 1.63, 22.486], [9.329, 3.035, 22.971], [9.172, 5.61, 20.316], [5.83, 4.464, 24.5], [3.848, 4.965, 19.795], [4.078, 5.619, 24.072], [7.58, 1.631, 22.487], [5.921, 9.617, 19.099], [0.58, 5.618, 24.069], [9.329, 6.906, 24.444], [2.412, 3.78, 18.956], [4.079, 4.153, 22.683], [5.739, 8.158, 20.681], [9.329, 8.285, 22.975], [8.172, 0.158, 16.127], [4.082, 9.405, 22.68], [9.329, 1.655, 24.44], [7.727, 8.398, 18.911], [2.33, 8.285, 22.974], [3.947, 1.223, 20.342], [0.58, 0.37, 24.067], [7.608, 3.33, 18.94], [4.146, 6.843, 20.318], [9.965, 2.339, 15.723], [5.828, 9.713, 24.505], [4.203, 10.416, 18.821], [9.33, 4.465, 24.498], [1.002, 5.15, 19.594], [6.894, 7.297, 17.132], [9.759, 5.368, 17.368], [0.425, 6.93, 20.344], [5.83, 1.653, 24.438], [7.58, 4.153, 22.681], [5.826, 6.904, 24.446], [8.732, 1.362, 13.504], [5.864, 1.892, 16.508], [9.807, 0.634, 15.205], [8.482, 4.277, 14.58], [5.915, 0.428, 20.693], [2.365, 8.805, 14.354], [5.961, 5.626, 20.719], [5.805, 4.279, 19.317], [5.298, 4.439, 17.48], [6.641, 9.669, 14.192], [2.347, 9.272, 17.535], [1.806, 3.355, 14.804], [5.041, 6.509, 13.138], [8.79, 7.718, 16.569], [2.601, 4.539, 17.139], [7.26, 0.563, 18.56]]}, "structure_after_r2SCAN": {"cell_angstrom": [10.5, 10.5, 30.0], "elements": "Si Si O O O Si O Si Si O O Si O O Si O O O O O O Si O O Si Si Si Si O O O Si O O O O Si O Si O O O O O Si O O O Si O O Si O Si O O Si O O O Si O Si O O O O O Si O Si O Hf O Hf O O O O O O O O O Hf Hf Hf Hf O O O O O O O Hf Hf Hf O O O O O Hf Hf O O O O Hf O Hf O O O Hf O Hf Hf O Hf O O Hf O O O O Hf Hf Hf O Hf O O O O O Hf O Hf O O O O Rb Ta Rb O O O Ta O Rb Rb Rb Rb O O O", "tags": "1101001110111000010010110100001001100010000000110111110001011111001110111111111111212121212221121122212222212222121221221212122121211121211112221111111111111111", "positions_angstrom": [[1.682, 7.613, 14.651], [5.765, 7.553, 9.792], [6.332, 1.3, 5.495], [5.732, 3.612, 14.063], [5.314, 8.679, 8.702], [4.929, 1.329, 6.348], [3.103, 0.434, 12.487], [7.849, 3.57, 10.806], [1.81, 10.284, 13.254], [9.841, 3.925, 7.222], [6.558, 4.199, 11.573], [8.643, 1.137, 11.897], [1.314, 3.372, 11.81], [1.359, 10.039, 5.741], [8.41, 9.022, 7.689], [3.289, 8.158, 5.922], [5.456, 6.79, 6.718], [3.949, 4.123, 12.192], [3.045, 9.826, 7.934], [9.927, 9.384, 7.26], [4.501, 6.666, 10.305], [8.284, 3.799, 7.683], [5.212, 1.841, 12.054], [1.059, 0.931, 14.063], [10.483, 0.13, 6.386], [10.257, 8.554, 12.826], [7.74, 1.018, 6.269], [6.879, 6.454, 7.412], [4.402, 2.863, 6.428], [0.426, 1.409, 7.257], [10.114, 1.386, 11.194], [3.821, 6.833, 6.701], [3.861, 0.31, 5.658], [7.646, 1.988, 10.922], [0.85, 7.581, 16.042], [8.003, 7.577, 7.084], [0.567, 2.962, 7.648], [3.082, 6.84, 8.179], [0.082, 2.899, 10.847], [7.867, 2.301, 7.256], [8.279, 9.181, 9.281], [9.19, 0.723, 5.515], [6.716, 6.516, 9.032], [3.444, 5.372, 6.074], [4.472, 10.071, 8.708], [1.948, 3.514, 7.074], [-0.062, 8.198, 18.375], [4.341, 10.485, 10.256], [2.856, 9.693, 6.304], [0.6, 7.265, 13.457], [9.362, 3.89, 11.366], [3.479, 5.808, 9.357], [6.63, 8.113, 11.038], [10.065, 7.36, 17.019], [8.104, 3.951, 9.275], [0.556, 2.949, 9.266], [3.469, 4.04, 7.024], [0.937, 9.479, 12.132], [7.447, 10.14, 7.051], [9.539, 9.436, 13.929], [5.428, 3.399, 12.557], [3.212, 2.34, 10.467], [2.75, 3.744, 11.172], [2.943, 6.64, 14.842], [3.98, 4.497, 8.529], [5.157, 0.792, 7.882], [2.415, 5.117, 10.341], [7.999, 10.175, 11.673], [3.948, 1.143, 11.316], [7.414, 4.981, 6.988], [8.123, 8.822, 10.86], [9.285, 7.97, 11.594], [7.568, 7.418, 20.248], [4.246, 7.582, 18.142], [7.525, 2.145, 20.164], [5.74, 6.916, 15.629], [9.302, 3.282, 20.706], [0.019, 10.696, 16.723], [6.997, 6.386, 18.497], [2.27, 8.171, 20.58], [2.105, 0.75, 20.186], [0.543, 3.197, 18.658], [2.273, 10.229, 24.379], [5.941, 9.506, 16.985], [2.271, 3.545, 22.853], [4.047, 6.258, 16.641], [5.77, 8.794, 22.859], [8.88, 10.354, 17.827], [4.021, 7.391, 22.373], [4.13, 3.149, 18.825], [9.272, 10.226, 24.384], [7.52, 9.913, 22.566], [2.27, 2.169, 24.326], [9.264, 8.568, 20.818], [5.887, 3.431, 20.682], [4.023, 0.88, 23.951], [0.55, 1.901, 20.28], [9.558, 4.635, 18.974], [2.271, 7.42, 24.329], [0.521, 9.913, 22.563], [0.524, 7.392, 22.372], [9.464, 0.871, 19.545], [0.521, 4.663, 22.561], [5.771, 3.546, 22.854], [7.522, 0.879, 23.952], [2.269, 4.978, 24.38], [7.52, 7.393, 22.373], [2.259, 3.253, 20.734], [4.02, 2.142, 22.37], [7.522, 6.129, 23.952], [0.524, 2.141, 22.368], [9.271, 3.545, 22.853], [9.116, 6.106, 20.239], [5.772, 4.974, 24.382], [3.792, 5.468, 19.679], [4.021, 6.129, 23.954], [7.522, 2.141, 22.369], [5.868, 10.116, 18.988], [0.522, 6.129, 23.951], [9.272, 7.416, 24.326], [2.347, 4.28, 18.865], [4.022, 4.663, 22.565], [5.683, 8.651, 20.556], [9.271, 8.795, 22.857], [8.148, 0.552, 16.056], [4.024, 9.916, 22.562], [9.271, 2.165, 24.322], [7.667, 8.878, 18.779], [2.272, 8.796, 22.856], [3.907, 1.733, 20.23], [0.522, 0.88, 23.949], [7.558, 3.804, 18.833], [4.091, 7.331, 20.219], [9.954, 2.701, 15.494], [5.771, 10.223, 24.388], [4.188, 10.977, 18.662], [9.272, 4.976, 24.38], [0.94, 5.651, 19.491], [6.832, 7.779, 17.018], [9.704, 5.795, 17.28], [0.364, 7.428, 20.246], [5.772, 2.163, 24.321], [7.522, 4.663, 22.563], [5.768, 7.414, 24.328], [8.593, 1.525, 13.426], [5.591, 2.184, 16.487], [9.775, 0.971, 15.093], [8.185, 4.606, 14.87], [5.861, 0.917, 20.589], [2.311, 9.11, 14.312], [5.898, 6.115, 20.609], [5.752, 4.769, 19.208], [5.286, 4.875, 17.348], [6.514, 10.051, 14.183], [2.299, 9.684, 17.521], [1.786, 3.734, 14.723], [5.029, 6.635, 13.098], [8.729, 8.104, 16.425], [2.575, 4.972, 17.037], [7.235, 1.036, 18.468]]}, "run_times": ["melt and quench of 2 cells with the learned potential PET-MAD, 64 runs (160 atoms): 2,483 to 6,581 s each on 4 vCPUs (AMD EPYC, Intel Xeon).", "r²SCAN relaxation, 122 runs (160 atoms): 119 to 1,539 s each on 16 vCPUs (AMD EPYC, Intel Xeon).", "HSE06 single point, 3 runs (160 atoms): 380 to 467 s each on 16 vCPUs (AMD EPYC)."]}